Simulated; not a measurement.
{"step": "OCHCH2CO* → OCCH2CO* + H*", "face": "Ir(100)", "about": "Part of a network of reactions for the thermal atomic layer deposition of Ir on itself. The slab was cut from the crystal at rev-vdW-DF2's lattice (a = 3.859 Å), and is 7.7 Å thick, with its lowest 60% of atoms held. In rev-vdW-DF2 its surface energy is 22% above that of the lowest face that was tried, (111). In rev-vdW-DF2's tests of this slab with Cl, CO and an adatom, a finer k-mesh than the energies' moved an energy of adsorption by up to 0.009 eV (0.5%), a wider cell (where the site was the same) by 0.02 eV (0.9%), and more held layers by 0.06 eV (3.3%), where the percentages are of those energies' mean size. This face is as it was cut. A real clean Ir(100) takes on a denser, nearly hexagonal top layer, which many adsorbates undo, and which wasn't calculated.", "method": "Plane-wave PAW DFT in our DFT code. rev-vdW-DF2 made the structures and vibrations, from starts that learned potentials proposed, and r²SCAN+rVV10, optB88-vdW and RPBE are single points on those structures. optB88-vdW is close kin to rev-vdW-DF2, so their agreement shows little, and RPBE has no dispersion, so it binds large fragments too weakly. A star marks what is adsorbed. Each fragment is alone in its cell on a clean face, where a film that grows is crowded and rough. Energies are electronic, with no zero-point energy unless they say so. The slab is Ir80, with its lowest 48 atoms held, in a cell of 1.19 nm² by 25 Å, with a dipole correction. Its k-mesh is 2×2 shifted for structures and 3×3 shifted for energies, which are extrapolated from a Gaussian smearing of 0.2 eV. Each energy had a search for lower electronic states. rev-vdW-DF2's also tested for a magnet, and the other methods have spin only where it found one. Wavenumbers are with the slab held still, so by the reduced mass the stretch of a bond to one of its atoms is too low, by up to about half where that atom is much the lighter. Reactants and products are each at their lowest found, and apart, from runs that aren't among those timed here. Atoms count as bonded within 1.22 times the sum of their covalent radii plus 0.1 Å, and hollows of different stacking aren't told apart.", "search": "The learned potential PET-MAD began 18 scans and 40 guesses with the bonds half made, and refined the lowest, which it also tried at 24 other places. Another learned potential climbed from 32 copies of the lowest tops. DFT tried 4 of the lowest paths, and a lower one may exist. Moves between sites and conformers are taken to be faster than the step. One calculator jumped between all these structures, which is the likely cause of any warning on its trajectory's energy.", "known_errors": ["Against 15 barriers of small molecules on Ru, Rh, Ir and NiAl, derived from measurements (three are those of functionals that match molecular beams, one of them RPBE), the mean absolute error was 0.41 eV (46% of the mean size) in rev-vdW-DF2, 0.50 (55%) in r²SCAN+rVV10, 0.35 (39%) in optB88-vdW and 0.16 (18%) in RPBE. On average rev-vdW-DF2 put the 7 from the gas 0.56 eV (77%) too low, the 5 splittings on the surface 0.29 eV (31%) too low and the 3 recombinations 0.28 eV (22%) too high. In rev-vdW-DF2, 29 differences between them of over 0.2 eV (0.87 on average) were 58% off, and 86% had the right sign. So rev-vdW-DF2 missed our pass mark (0.2 eV and 25%, with differences under 50% off and 85% right in sign). RPBE met it. Trends between faces are barely tested. No measured case had a halogen, a precursor or a large ligand, or was on Mo or a silicide.", "A random 162 steps were searched again on PET-MAD alone, about three times as hard and from another seed. In rev-vdW-DF2 its top was over 0.1 eV lower (about 14% of a typical barrier) in 24, and that much higher in 11. Only 10 of the lower ones were converged saddles that lead to the products, and those were at most 0.5 eV lower.", "As a test of the program alone, VASP made r²SCAN+rVV10 single points on the same structures for 1099 steps of smaller fragments without spin. Its barriers differed from our DFT code's by a mean 0.004 eV (0.6% of their mean size), and by at most 0.03."], "outcome": "The top is a saddle that was converged on DFT's forces, with a negative curvature along its mode. DFT relaxations from its two sides gave the structures before and after it. Those could stop at 0.05 eV/Å, so either may be a shelf and no true minimum.", "top_above_the_reactants_eV": {"rev-vdW-DF2": 0.33, "r²SCAN+rVV10": 0.29, "optB88-vdW": 0.38, "RPBE": 0.34, "range": "0.09 eV, 27% of their mean size (0.09 eV without RPBE)"}, "reaction_energy_eV": {"rev-vdW-DF2": -0.53, "r²SCAN+rVV10": -0.66, "optB88-vdW": -0.49, "RPBE": -0.5, "range": "0.17 eV, 31% of their mean size (0.17 eV without RPBE)", "signs": "agree"}, "rates": {"about": "By transition-state theory, at kT/h over the highest in free energy of the top and the two sides, with no tunnelling, diffusion or count of equivalent paths. Where two fragments meet, a constant is per site, and is to be multiplied by both coverages. The adsorbate's atoms vibrate harmonically on a rigid slab, with imaginary modes and those under 50 cm⁻¹ raised to that, which understates the entropy of what is loosely bound.", "°C": [200, 300, 400], "forward": {"rev-vdW-DF2_zero_point_change_to_the_top_eV": -0.13, "rev-vdW-DF2_prefactor_over_the_top_at_300_°C_per_s": "7.9e+12", "log10_rate_constant_per_s": {"rev-vdW-DF2": [10.7, 11.1, 11.4], "r²SCAN+rVV10": [11.1, 11.5, 11.7], "optB88-vdW": [10.1, 10.7, 11.1], "RPBE": [10.5, 11.0, 11.3], "range": [1.0, 0.8, 0.6], "range_without_RPBE": [1.0, 0.8, 0.6]}}, "backward": {"rev-vdW-DF2_zero_point_change_to_the_top_eV": 0.0, "rev-vdW-DF2_prefactor_over_the_top_at_300_°C_per_s": "5.9e+12", "log10_rate_constant_per_s": {"rev-vdW-DF2": [3.6, 5.2, 6.4], "r²SCAN+rVV10": [2.6, 4.4, 5.7], "optB88-vdW": [3.6, 5.2, 6.3], "RPBE": [3.7, 5.3, 6.5], "range": [1.1, 0.9, 0.8], "range_without_RPBE": [1.0, 0.8, 0.7]}}}, "in_rev-vdW-DF2": {"apart": {"OCHCH2CO*": "O to 1 Ir (×2); C to 1 Ir (×2)", "H*": "H to 2 Ir", "OCCH2CO*": "O to 1 Ir (×2); C to 1 Ir (×2)"}, "along_the_path": {"before": {"eV_against_the_top_on_the_structures_mesh": -0.37, "parting_C6–H7_Å": 1.11, "bonded": "O to 1 Ir (×2); C to 1 Ir (×2)"}, "top": {"eV_against_the_top_on_the_structures_mesh": 0.0, "parting_C6–H7_Å": 1.34, "bonded": "O to 1 Ir (×2); C to 1 Ir (×2); H to 1 Ir"}, "after": {"eV_against_the_top_on_the_structures_mesh": -0.72, "parting_C6–H7_Å": 2.43, "bonded": "O to 1 Ir (×2); C to 1 Ir (×2); H to 2 Ir"}}, "at_the_top": {"bonds_to_the_slab_Å": {"O1–Ir(s)": [2.17], "C2–Ir(s)": [1.98], "C6–Ir(s)": [2.05], "H7–Ir(s)": [1.78], "O8–Ir(s)": [2.12]}, "own_bonds_Å": {"O1–C2": 1.26, "C2–C3": 1.53, "C3–H4": 1.1, "C3–H5": 1.1, "C3–C6": 1.52, "C6–H7": 1.34, "C6–O8": 1.28}, "bader_charge_e": -0.54, "bader_charges_e": {"O1": -1.04, "C2": 0.68, "C3": 0.03, "H4": 0.08, "H5": 0.07, "C6": 0.64, "H7": 0.03, "O8": -1.02}, "work_function_eV": {"clean": 5.81, "with_it": 5.24}, "d_band_centre_of_the_bonded_atoms_when_clean_eV": -2.02, "largest_move_of_a_slab_atom_Å": 0.15, "wavenumbers_cm-1": "565i 103 149 169 226 322 351 363 463 531 585 690 811 866 973 997 1125 1199 1353 1376 1405 1628 2948 3008", "structure_Å": "O1 0.00 0.00 2.08; C2 -0.18 -1.23 1.85; C3 -1.01 -2.06 2.83; H4 -0.38 -2.80 3.36; H5 -1.49 -1.40 3.57; C6 -2.01 -2.79 1.95; H7 -3.15 -2.13 1.76; O8 -2.15 -4.06 2.06; Ir(s) 0.30 0.82 0.09; Ir(s) 0.31 -1.97 0.08; Ir(s) -2.43 -1.93 0.14; Ir(s) -2.46 -4.76 0.09"}}, "run_times": ["a search for a fragment's poses with the learned potential PET-MAD (88 atoms): 959 s on 16 vCPUs (Intel Xeon).", "a search for a step's saddles with the learned potential PET-MAD (88 atoms): 892 s on 16 vCPUs (Intel Xeon).", "rev-vdW-DF2 search for a saddle and its ends in our DFT code, with the learned potential PET-MAD choosing the steps, 2 runs (88 atoms): 494 to 875 s each on 16 vCPUs (AMD EPYC).", "rev-vdW-DF2 relaxation of a slab in our DFT code (80 atoms): 58 s on 16 vCPUs (Intel Xeon).", "rev-vdW-DF2 single point on a slab in our DFT code, with a search for lower electronic states, 3 runs (80 to 88 atoms): 29 to 641 s each on 16 vCPUs (AMD EPYC).", "r²SCAN+rVV10 single point on a slab in our DFT code, with a search for lower electronic states, 2 runs (80 to 88 atoms): 193 to 427 s each on 16 vCPUs (AMD EPYC, Intel Xeon).", "optB88-vdW single point on a slab in our DFT code, with a search for lower electronic states, 2 runs (80 to 88 atoms): 49 to 148 s each on 16 vCPUs (AMD EPYC, Intel Xeon).", "RPBE single point on a slab in our DFT code, with a search for lower electronic states, 2 runs (80 to 88 atoms): 48 to 56 s each on 16 vCPUs (AMD EPYC).", "searches for saddles and their ends with a learned potential, and not DFT (88 atoms): 14 s on one shared H100.", "rev-vdW-DF2 force constants of an adsorbate by finite differences in our DFT code, 2 runs (88 atoms): 565 to 592 s each on 16 vCPUs (AMD EPYC, Intel Xeon)."]}